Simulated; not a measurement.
{"formula": "AlCrF6", "space_group": "P-31c", "property": "orbital make-up of the electronic states", "method": {"name": "r²SCAN+U (U = 1 eV on Cr), with Löwdin's projections of the states", "program": "our DFT code", "known_error": "In our tests on eleven compounds of Cr to Ni, VASP's U, which acts on other orbitals than our DFT code's, gave the d states 1 to 9 points more of the valence edge, in one made the lowest empty state another band's, and moved the d states' centre up by up to 0.4 eV and the anion's p down by up to 0.6 in the five where those were compared, while another choice of orbitals often changes a share by 10 to 60% of itself."}, "notes": ["Our DFT code projects the states on free atoms' orbitals, made orthogonal by Löwdin's method, and our own script averages over energy, so counts and shares are approximate.", "A shell's centre is the mean energy of the middle 80% of its filled states, over all its element's atoms, and its marks are the means around their 10% and 90% points. Its count includes its share of the bonds, so a formally empty shell has one too.", "What a shell has below the lowest energy that is counted, as in the 2s bands of N, O and F, is left out, so its count can be short.", "Energies are from the valence-band top, and states are counted down to −12 eV. A shell may have gaps between its marks, so its centre is a mean and needn't be a level. Weight in a distant band can pull a mark far out, and the centre too.", "The U lowers the filled states of the shell that it acts on and raises the empty ones, so these figures depend on its size.", "The shares of the highest filled and the lowest empty state are means over any states that are degenerate with them. Those within 0.3 eV can differ, since a flatter band nearby can outweigh that state.", "The rest of the states lies in shells that aren't named, such as most elements' outer s, or in no orbital, as between the atoms. Most metals' empty p shells aren't projected on, so their neighbours' counts and shares take in part of that weight.", "The remaining notes are on the crystal's structure and ground state.", "In our tests on five chlorides and bromides, the gap in r²SCAN with a U was up to 1.5 eV too narrow. We have tested no fluoride, whose gap may be several eV too narrow.", "r²SCAN+U can choose the wrong magnetic order, or give one to a crystal that really has none."], "caution": "The crystal's structure or ground state is in some doubt; see the notes after the results.", "values": {"filled_shells": {"Al 3p": {"electrons_per_atom": 0.5, "centre_eV": -5.03, "lower_mark_eV": -5.8, "upper_mark_eV": -2.7}, "Cr 3d": {"electrons_per_atom": 3.8, "centre_eV": -1.91, "lower_mark_eV": -5.3, "upper_mark_eV": 0.0}, "F 2p": {"electrons_per_atom": 5.6, "centre_eV": -3.55, "lower_mark_eV": -5.7, "upper_mark_eV": -2.0}}, "shares_within_0.3_eV_of_the_valence_band_top_percent": {"Cr 3d": 67, "F 2p": 29, "Al 3p": 1, "the rest": 3}, "shares_within_0.3_eV_of_the_conduction_band_bottom_percent": {"Cr 3d": 75, "F 2p": 18, "the rest": 7}, "shares_of_the_highest_filled_state_percent": {"Cr 3d": 63, "F 2p": 34, "Al 3p": 1, "the rest": 2}, "shares_of_the_lowest_empty_state_percent": {"Cr 3d": 75, "F 2p": 16, "the rest": 8}}, "structure": {"cell": {"a": 4.729, "c": 8.723}, "sites": [["Al", "2c", "1/3", "2/3", 0.25], ["Cr", "2b", 0, 0, 0], ["F", "12i", 0.0354, 0.3463, 0.1279]], "relaxed_in": "r²SCAN+U (U = 1 eV on Cr)", "starting_structure": "a calculated one from the Alexandria database"}, "ground_state": {"method": "r²SCAN+U", "program": "our DFT code", "energy_above_hull_meV_per_atom": 26, "magnetic_order": "antiferromagnetic", "kind_of_order_is_decided_in_this_method": false}, "notes_on_the_results": {"notes": ["The remaining notes are on the crystal's structure and ground state.", "Another structure of this formula, one from Alexandria in space group R-3, lies 20 meV per atom below the crystal.", "The magnetic order is undecided, since the lowest states are too close to rank with confidence.", "The gap depends on the order: in r²SCAN+U and on the same k-points, another state, with a net moment of 3.0 μB per formula unit, has a gap that is 0.31 eV narrower."]}, "run_times": {"this_property": ["Our DFT code, r²SCAN+U single point with density of states (16 atoms, 108 k-points, 1,372-point k-mesh for the density of states, spin-polarised): 24 s on 16 vCPUs (AMD EPYC)."]}}